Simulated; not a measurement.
{"formula": "Hf2SnC", "space_group": "R3m", "property": "Mössbauer parameters", "of": {"nucleus": "119Sn"}, "method": {"name": "r²SCAN", "program": "dft", "known_error": "In our tests its isomer shifts missed 27 measured ones by 0.12 mm/s on average, and its splittings were typically a quarter off, and too large for tin(II)."}, "notes": ["The parameters are for atoms at rest. Velocities are for the γ ray of 23.87 keV. The splitting has the sign of eQVzz, for the excited level's tabulated quadrupole moment Q of −132 mb (Stone, IAEA, INDC(NDS)-0833, 2021).", "The isomer shift is against CaSnO₃ or SnO₂, from the density at the nucleus by a straight line that is fitted to the measured shifts of 27 sites. How well it ranks similar crystals hasn't been tested.", "Spin–orbit coupling is left out, which can move the gradients at and beside Hf and Sn. In our tests it moved some heavy elements' by next to nothing, and Bi's in Bi₂Se₃ by over half."], "caution": "The crystal's structure or ground state is in some doubt; see the notes after the results.", "structure": {"cell": {"a": 3.318, "c": 21.847}, "sites": [["Hf", "3a", 0, 0, 0], ["Hf", "3a", 0, 0, 0.2206], ["Sn", "3a", 0, 0, 0.4429], ["C", "3a", 0, 0, 0.6113]], "relaxed_in": "r²SCAN", "starting_structure": "a calculated one from the Alexandria database"}, "values": {"sites": {"Sn": {"isomer_shift_mm_per_s": 2.05, "quadrupole_splitting_mm_per_s": 2.38, "Vzz_1e21_V_per_m2": -28.7, "asymmetry": 0, "Vzz_axis": "along c"}}}, "ground_state": {"method": "r²SCAN", "program": "dft", "energy_above_hull_meV_per_atom": 18, "magnetic_order": "none"}, "notes_on_the_results": {"notes": ["By Löwdin's projections, Sn's valence shell holds 1.40 s and 2.83 p electrons, of which the p orbital along the axis of Vzz holds 1.19 electrons, and the two across it 0.82 each on average. These counts move charge from anions to cations, so they compare only between sites with like neighbours, and to about 0.03 electron. In our tests such counts followed large changes of a gradient, but not always those of about 10%. In a few test crystals an s electron was worth about +3.6 mm/s of shift, and a p electron −0.4.", "The remaining notes are on the crystal's structure and ground state.", "The crystal lies 18 meV per atom above another structure of this formula, one from the Materials Project in space group P6_3/mmc."]}, "run_times": {"this_property": ["r²SCAN single point with electric field gradients (4 atoms, 17,150 k-points): 35 s on 16 vCPUs (AMD EPYC).", "r²SCAN single point with electric field gradients (4 atoms, 6,250 k-points): 53 s on 4 vCPUs (AMD EPYC).", "r²SCAN single point (4 atoms, 3,200 k-points): 37 s on 4 vCPUs (AMD EPYC).", "Together these used 15 vCPU-minutes."]}}